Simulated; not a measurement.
{"formula": "BaMnFeF7", "space_group": "P2_1/c", "property": "refractive index and optical absorption", "method": {"name": "r²SCAN+U by independent particles, moved to HSE06's gap, without excitons, local fields, phonons or spin–orbit coupling", "program": "dft", "known_error": "We have no test on magnets, and in our tests on 54 other crystals with direct gaps over 1.2 eV, it missed the refractive index measured below the gap by 3% on average."}, "notes": ["In a magnet one shift for all transitions is crude, and those within an ion's own shell, which colour many such crystals, are missing.", "The onsets share the error of HSE06's gap. In our tests on 44 magnetic insulators of 3d metals, HSE06 missed the measured gap, mostly an edge of absorption, by 0.7 eV on average, and was usually too wide.", "The remaining notes are on the crystal's structure and ground state.", "In our tests on five chlorides and bromides, the gap in r²SCAN with a U was up to 1.5 eV too narrow. We have tested no fluoride, whose gap may be several eV too narrow.", "r²SCAN+U can choose the wrong magnetic order, or give one to a crystal that really has none."], "structure": {"cell": {"a": 5.513, "b": 10.99, "c": 9.16, "beta": 94.55}, "sites": [["Ba", "4e", 0.2277, 0.1678, 0.0411], ["Mn", "4e", 0.188, 0.5642, 0.1197], ["Fe", "4e", 0.3058, 0.6214, 0.7349], ["F", "4e", 0.013, 0.5185, 0.7176], ["F", "4e", 0.0988, 0.735, 0.2129], ["F", "4e", 0.1423, 0.1, 0.5076], ["F", "4e", 0.2871, 0.5961, 0.5235], ["F", "4e", 0.3433, 0.6471, 0.9429], ["F", "4e", 0.4056, 0.2151, 0.7841], ["F", "4e", 0.4922, 0.0296, 0.2531]], "relaxed_in": "r²SCAN+U (U = 1.7 eV on Mn and 2.5 eV on Fe)", "starting_structure": "a measured one from the Crystallography Open Database"}, "values": {"refractive_index_at_long_wavelengths": 1.6, "electronic_permittivity": 2.55, "refractive_index_at_589_nm": 1.64, "refractive_index_at_589_nm_by_polarisation": {"along a": 1.63, "perpendicular to the ab plane": 1.65, "along b": 1.66}, "birefringence_at_long_wavelengths": 0.018, "birefringence_at_589_nm": 0.026, "abbe_number": 11, "onset_of_direct_absorption_at_1_per_μm_eV": 2.87, "onset_above_band_gap_eV": 0.01, "onset_of_direct_absorption_at_10_per_μm_eV": 2.92, "direct_absorption_at_589_nm_per_μm": 0, "efficiency_of_an_ideal_solar_cell_0.5_μm_thick_by_direct_absorption_percent": 4.6}, "ground_state": {"method": "r²SCAN+U", "program": "dft", "energy_above_hull_meV_per_atom": 0, "magnetic_order": "ferrimagnetic"}, "notes_on_the_results": {"notes": ["Every transition is moved up by 1.06 eV, which makes the least direct gap 2.87 eV, as in HSE06. That is also its band gap, to within 0.02 eV.", "The transition across r²SCAN+U's least direct gap, at Γ, is weak: its Kane energy 2|p|²/m is 0.01 eV, as a mean over polarisations. That is summed over the 4 transitions within about 0.03 eV of the lowest. No transition at that point up to 3.0 eV higher has a mean Kane energy of 1 eV. But absorption is strong just above that gap, so the transition across the least direct gap doesn't describe the edge.", "The polarisations' onsets lie close together: their spread, from where one reaches 1 per μm to where all do, is 0.03 eV.", "Up to 10 eV, the mean ε₂, smoothed, has 6 peaks, of which the lowest in energy and the most prominent are 1.3 at 3.3 eV, 0.99 at 4.3 eV, 0.31 at 5.5 eV and 1.1 at 7.8 eV.", "Sunlight (AM1.5G) offers 2.7 mA/cm² above the band gap of 2.86 eV, of which a film 500 nm thick on a mirror, with no reflection at its front, absorbs 1.9. With only the radiative loss of a perfect absorber with that gap, a film's efficiency would be 4.6%."]}, "run_times": {"this_property": ["HSE06 single point with band energies (40 atoms, 16 k-points, bands at 8 k-points, spin-polarised): 2.1 min on 32 vCPUs (AMD EPYC).", "r²SCAN+U single point with independent-particle optics, 2 runs (40 atoms, 72 k-points, spin-polarised): 2.1 min (1 k-point for the optics, 117 empty bands) and 35 min (179 empty bands) on 16 vCPUs (AMD EPYC).", "Together these used 11 vCPU-hours."]}}